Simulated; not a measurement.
{"material": "ZrO2 with Sc on 12.5% of the cation sites and compensating vacancies on 3.12% of the O sites, as a (001) film at +2% biaxial strain", "series": ["ZrO2 with 2n Sc on cation sites and n anion vacancies, in a cell of 32 formula units, as a (001) film at +2% strain: the number n changes", "Fluorite oxides with 4 Sc on cation sites and 2 anion vacancies, in a cell of 32 formula units, as a (001) film at +2% strain: the host changes", "ZrO2 with 4 X on cation sites and 2 anion vacancies, in a cell of 32 formula units, as a (001) film at +2% strain: the element X changes", "ZrO2 with 4 Sc on cation sites and 2 anion vacancies, in a cell of 32 formula units, as a (001) film: the strain changes"], "method": "Plane-wave PAW DFT in our DFT code, with static nuclei, in a neutral periodic cell of 32 formula units, Zr28Sc4O62. Structures were searched with the learned potential PET-MAD, which also proposed the steps, and relaxed on r²SCAN+rVV10's forces at the k-point (¼, ¼, ¼). Values in r²SCAN, PBEsol and LDA are each relaxed again in that functional, on its own lattice, and HSE06's are single points on the r²SCAN+rVV10 structures. Energies, gaps and charges are taken on four k-points that include Γ, after a search for lower electronic states, which also tries spin in the main method, and in the others if the gap is narrow. A gap is between the last filled and the first empty level there, a defect's included. The smooth cutoff is centred at 570 eV, or 510 eV in HSE06. The film is a bulk cell with no surfaces, whose plane is held at this strain from the same composition's stress-free polar phase (positive is tensile). It can stretch and shear out of that plane. The polar phase's long axis is a, its polar and spacer layers alternate along b, and its polar axis is c. Space groups are those of the pure oxides. The starting state was tested for a plateau by relaxing its atoms further, towards 0.001 eV/Å, and then its cell if they moved, and any fall of over 0.5 meV per formula unit was kept. The reversed states and any minimum on a route weren't tested so. The cations are in one fixed quasi-random arrangement. Coordinations are Hoppe's effective ones, with their weighted bond lengths. The dopants' and vacancies' sites aren't searched again in the reversed state, so it can differ in energy. Uniform reversal is a climbing elastic band on which the rows of anions along c are held in step, as is the ions' net shift along a and b. The atoms are otherwise free. A barrier is its top over the starting state. That top wasn't tested for a second unstable direction, so a lower way may lie beside it. The polarisation is half the charge that a reversal moves along c, by Berry phases. Those phases, and the images' and the reversed state's energies, are at (¼, ¼, ¼). The steepest slope is the field along c at which the band's own path would run downhill throughout. Nothing is relaxed in a field, so it only estimates the intrinsic coercive field. Real films switch by nuclei and moving walls, at lower fields. The free path holds no atoms, and its barrier depends on the cell's size. It was searched with PET-MAD, on which its way between the saddles rests. The other methods have only the saddle that is highest in the main one.", "known_errors": ["The checks against measurements give mean differences, for r²SCAN+rVV10 unless another method is named. Our marks were set beforehand. A value's is in brackets, and changes between compositions or stresses have to be within 50% of their size, with 80% going the right way.", "The polarisation by the tetragonal route, against spontaneous ones inferred from Y-doped HfO2 films: 12% off on 3 values (mark 20%). This met our marks.", "That polarisation, against √3 times the remanent one of (111) HfO2 films with Ce, Y or Zr: 2.1 times as large on 5 values (mark 20%); the changes are 46% off; 2 of 2 go the right way. This missed our marks. A remanent value counts only the part of a film that is polar and switches.", "The steepest slope of a uniform reversal's energy against its polarisation, on the route where it's least, against the coercive fields along c of (111) HfO2 films with Ce, Y or Zr: 7.7 times as large on 5 values (mark 50%). This missed our marks. Films switch by nuclei and moving walls.", "Barriers have no measured values. Other dopants weren't checked, nor the effects of vacancies or strain.", "VASP's r²SCAN+rVV10 differs by 4% on 22 barriers (of 74 meV per formula unit on average).", "In undoped crystals, on 24 barriers (of 106 meV per formula unit on average), the differences from the RPA are 5% for r²SCAN+rVV10, 7% for r²SCAN, 5% for PBEsol, 9% for LDA and 12% for HSE06.", "The free path is searched twice, the second time harder, and the lower sound one is kept. ", "Our DFT code warns that the Berry phases' mesh is coarse, but 2×2×4 k-points changed 15 polarisations by 0.3% at most.", "Another quasi-random arrangement of the dopants changed 48 uniform barriers by 11% on average, and 37 meV per formula unit at most."], "doubts": ["Some of these results are doubtful; see the notes after them."], "starting_state": {"r²SCAN+rVV10": {"a_b_c_A": [5.336, 5.165, 5.046], "angles_deg": [89.7, 90.1, 90.0], "volume_per_cation_site_A3": 34.77, "by_element": {"Sc": {"coordination": 6.0, "bond_A": 2.143, "bader_charge_e": 2.12}, "Zr": {"coordination": 6.4, "bond_A": 2.148, "bader_charge_e": 2.68}, "O": {"coordination": 3.3, "bond_A": 2.149, "bader_charge_e": -1.35}}, "mean_anion_shifts_from_fluorite_A": {"tetragonal_along_a": 0.341, "polar_along_c": 0.206, "antipolar_along_c": 0.213}, "mean_stress_in_the_plane_GPa": 7.4}, "gap_eV": {"r²SCAN+rVV10": 4.01, "HSE06": 5.14}}, "uniform_reversal": {"by the tetragonal structure": {"motion": "The threefold oxygens go back through their fluorite sites, and the same layers end polar.", "barrier_meV_per_formula_unit": {"r²SCAN+rVV10": 16.0, "LDA": 13.0, "HSE06": 17.1}, "polarisation_uC_per_cm2": {"r²SCAN+rVV10": 34.9, "r²SCAN": 32.0, "PBEsol": 35.9, "LDA": 38.6}, "steepest_slope_as_a_field_there_and_back_MV_per_cm": {"r²SCAN+rVV10": [5.7, 4.2], "LDA": [6.4, 5.4]}, "reversed_state's_energy_meV_per_formula_unit": {"r²SCAN+rVV10": 4.1, "r²SCAN": 3.7, "PBEsol": 3.6, "LDA": 4.3}, "no_field": "In r²SCAN and PBEsol the band takes another way, or is too irregular for one.", "r²SCAN+rVV10": {"tetragonal_minimum": "a distorted one, in which only 48% of the Hf and Zr that could have eight bonds keep them", "anions'_mean_travel_against_the_cations_A": 0.415, "effective_charge_of_an_anion_over_that_travel_e": -1.88, "images": {"charge_switched_uC_per_cm2": [0.0, 4.9, 10.7, 17.6, 23.1, 28.3, 32.4, 36.9, 43.2, 49.7, 57.0, 63.7, 69.8], "energy_meV_per_formula_unit": [0.0, 2.4, 6.7, 9.4, 7.7, 3.7, 1.4, 5.1, 12.5, 15.9, 13.3, 7.5, 4.1], "largest_force_left_eV_per_A": 0.06}}, "top": {"r²SCAN+rVV10": {"a_b_c_A": [5.336, 5.165, 5.045], "angles_deg": [90.3, 89.3, 90.0], "volume_per_cation_site_A3": 34.76, "by_element": {"Sc": {"coordination": 5.4, "bond_A": 2.119, "bader_charge_e": 2.12}, "Zr": {"coordination": 6.1, "bond_A": 2.141, "bader_charge_e": 2.69}, "O": {"coordination": 3.1, "bond_A": 2.141, "bader_charge_e": -1.35}}, "mean_anion_shifts_from_fluorite_A": {"tetragonal_along_a": 0.312, "polar_along_c": -0.087, "antipolar_along_c": -0.098}, "mean_stress_in_the_plane_GPa": 7.4}, "gap_eV": {"r²SCAN+rVV10": 4.27, "HSE06": 5.42}}}, "with the layers changing roles": {"motion": "The spacer layers turn polar as the polar ones turn into spacers. Halfway is the Pbcn structure, or the tetragonal one where the antipolar shift vanishes.", "barrier_meV_per_formula_unit": {"r²SCAN+rVV10": 21.9, "HSE06": 21.9}, "polarisation_uC_per_cm2": {"r²SCAN+rVV10": 33.9, "r²SCAN": 31.0, "PBEsol": 34.5}, "steepest_slope_as_a_field_there_and_back_MV_per_cm": {"r²SCAN+rVV10": [3.5, 2.1], "r²SCAN": [4.1, 1.9]}, "reversed_state's_energy_meV_per_formula_unit": {"r²SCAN+rVV10": 18.0, "r²SCAN": 17.0, "PBEsol": 19.3}, "no_field": "In PBEsol the band takes another way, or is too irregular for one.", "antipolar_shift_near_halfway_A": {"r²SCAN+rVV10": 0.06, "r²SCAN": 0.06, "PBEsol": 0.06}, "r²SCAN+rVV10": {"anions'_mean_travel_against_the_cations_A": 0.404, "effective_charge_of_an_anion_over_that_travel_e": -1.88, "images": {"charge_switched_uC_per_cm2": [0.0, 0.3, 1.6, 3.1, 5.8, 10.2, 16.4, 23.5, 31.8, 44.0, 55.2, 60.6, 67.9], "energy_meV_per_formula_unit": [0.0, 0.0, 0.3, 1.0, 2.7, 6.1, 9.7, 10.9, 12.5, 18.0, 21.8, 20.5, 18.0], "largest_force_left_eV_per_A": 0.08}}, "top": {"r²SCAN+rVV10": {"a_b_c_A": [5.336, 5.165, 5.046], "angles_deg": [91.0, 90.3, 90.0], "volume_per_cation_site_A3": 34.76, "by_element": {"Sc": {"coordination": 5.6, "bond_A": 2.123, "bader_charge_e": 2.12}, "Zr": {"coordination": 6.1, "bond_A": 2.137, "bader_charge_e": 2.68}, "O": {"coordination": 3.2, "bond_A": 2.139, "bader_charge_e": -1.35}}, "mean_anion_shifts_from_fluorite_A": {"tetragonal_along_a": 0.325, "polar_along_c": -0.119, "antipolar_along_c": 0.134}, "mean_stress_in_the_plane_GPa": 6.8}, "gap_eV": {"r²SCAN+rVV10": 4.17, "HSE06": 5.29}}}, "across the cation planes": {"motion": "The threefold oxygens go on through a plane of cations, by the Pbcm structure. That moves charge the opposite way to the other two routes.", "barrier_meV_per_formula_unit": {"r²SCAN+rVV10": 167.9, "r²SCAN": 181.8, "PBEsol": 167.2, "LDA": 161.9, "HSE06": 198.4}, "polarisation_uC_per_cm2": {"r²SCAN+rVV10": 75.2, "r²SCAN": 80.3, "PBEsol": 79.1, "LDA": 73.7}, "steepest_slope_as_a_field_there_and_back_MV_per_cm": {"r²SCAN+rVV10": [16.6, 16.3], "r²SCAN": [17.3, 17.7], "PBEsol": [16.8, 17.1], "LDA": [16.8, 16.5]}, "reversed_state's_energy_meV_per_formula_unit": {"r²SCAN+rVV10": 11.8, "r²SCAN": 10.2, "PBEsol": 10.7, "LDA": 12.5}, "r²SCAN+rVV10": {"anions'_mean_travel_against_the_cations_A": 0.822, "effective_charge_of_an_anion_over_that_travel_e": -2.05, "images": {"charge_switched_uC_per_cm2": [0.0, 9.5, 22.0, 37.8, 55.6, 74.9, 94.9, 113.1, 128.8, 140.5, 150.4], "energy_meV_per_formula_unit": [0.0, 8.1, 43.3, 98.6, 147.8, 167.7, 147.6, 96.6, 43.0, 17.8, 11.8], "largest_force_left_eV_per_A": 0.07}}, "top": {"r²SCAN+rVV10": {"a_b_c_A": [5.336, 5.165, 4.929], "angles_deg": [90.5, 90.1, 90.0], "volume_per_cation_site_A3": 33.97, "by_element": {"Sc": {"coordination": 5.7, "bond_A": 2.135, "bader_charge_e": 2.12}, "Zr": {"coordination": 6.2, "bond_A": 2.146, "bader_charge_e": 2.67}, "O": {"coordination": 3.2, "bond_A": 2.135, "bader_charge_e": -1.34}}, "mean_anion_shifts_from_fluorite_A": {"tetragonal_along_a": 0.326, "polar_along_c": 0.603, "antipolar_along_c": 0.604}, "mean_stress_in_the_plane_GPa": 7.8}, "gap_eV": {"r²SCAN+rVV10": 3.5, "HSE06": 4.59}}}}, "easiest_uniform_route": {"r²SCAN+rVV10": "by the tetragonal structure", "HSE06": "by the tetragonal structure"}, "lowest_free_path_found": {"search": "PET-MAD relaxed 14 paths, towards 3 reversed states. The one that was kept, by its r²SCAN+rVV10 top, began as the route by the tetragonal structure, taken as a moving front. It has 2 high summits in PET-MAD, of which r²SCAN+rVV10 refined 1.", "barrier_meV_per_formula_unit": {"r²SCAN+rVV10": 13.5, "PBEsol": 13.3, "LDA": 10.1, "HSE06": 14.0}, "note": "Its rows of oxygen are in step at its top, as at a saddle of uniform reversal, though a single atom can lead the motion there. That top is lower than the bands above found.", "r²SCAN+rVV10": {"barrier_eV_per_cell": 0.43, "rows_of_oxygen_at_the_top": {"under a fifth of the way": 0, "on their way": 8, "over four fifths of the way": 0}}, "top": {"r²SCAN+rVV10": {"a_b_c_A": [5.336, 5.165, 5.046], "angles_deg": [90.2, 89.2, 90.0], "volume_per_cation_site_A3": 34.77, "by_element": {"Sc": {"coordination": 5.5, "bond_A": 2.122, "bader_charge_e": 2.12}, "Zr": {"coordination": 6.1, "bond_A": 2.141, "bader_charge_e": 2.69}, "O": {"coordination": 3.2, "bond_A": 2.141, "bader_charge_e": -1.35}}, "mean_anion_shifts_from_fluorite_A": {"tetragonal_along_a": 0.313, "polar_along_c": -0.085, "antipolar_along_c": -0.101}, "mean_stress_in_the_plane_GPa": 7.3}, "gap_eV": {"r²SCAN+rVV10": 4.27, "HSE06": 5.41}}}, "changes": {"from": "ZrO2 with Sc on 12.5% of the cation sites and compensating vacancies on 3.12% of the O sites, as a (001) film at 0% biaxial strain", "the barrier to uniform reversal by the tetragonal structure, in meV per formula unit": {"r²SCAN+rVV10": 4.0, "methods_agree_on_the_sign": "yes among these, but there is no value in r²SCAN, PBEsol and LDA", "note": "The other case's record lists a doubt on this."}, "the barrier to uniform reversal across the cation planes, in meV per formula unit": {"r²SCAN+rVV10": -1.1, "r²SCAN": 7.0, "PBEsol": 0.2, "HSE06": 5.9, "methods_agree_on_the_sign": "too close to tell among these, but there is no value in LDA", "note": "The other case's record lists a doubt on this."}, "the barrier on the lowest free path found, in meV per formula unit": {"r²SCAN+rVV10": 3.2, "PBEsol": 2.9, "LDA": 4.6, "HSE06": 1.4, "methods_agree_on_the_sign": "too close to tell among these, but there is no value in r²SCAN", "note": "The two paths differ in kind, as only one has its rows in step at its top."}, "the polarisation that reverses by the tetragonal structure, in μC/cm²": {"r²SCAN+rVV10": -5.2, "r²SCAN": -7.4, "PBEsol": -5.3, "methods_agree_on_the_sign": "yes among these, but there is no value in LDA", "note": "The other case's record lists a doubt on this."}, "the polarisation that reverses across the cation planes, in μC/cm²": {"r²SCAN+rVV10": 0.8, "r²SCAN": 5.8, "PBEsol": 5.3, "methods_agree_on_the_sign": "yes among these, but there is no value in LDA", "note": "The other case's record lists a doubt on this."}}, "r²SCAN+rVV10_structure_at_the_top_by_the_tetragonal_structure": {"cell_A": [[10.673, 0.0, 0.0], [0.0, 10.331, 0.0], [0.13, -0.054, 10.09]], "fractional_positions": {"Sc": "0.9891 0.9950 0.0325; 0.2568 0.5212 0.2926; 0.4954 0.5043 0.5071; 0.5121 0.7331 0.7388", "Zr": "0.9931 0.0066 0.5216; 0.0053 0.2439 0.2667; 0.0033 0.2514 0.7741; 0.9975 0.4968 0.0297; 0.9921 0.4977 0.5154; 0.0087 0.7429 0.2738; 0.0120 0.7441 0.7840; 0.2586 0.0009 0.2731; 0.2359 0.9968 0.7546; 0.2308 0.2171 0.0040; 0.2372 0.2574 0.5142; 0.2635 0.5052 0.7771; 0.2409 0.7382 0.0316; 0.2448 0.7429 0.5308; 0.5004 0.0205 0.0287; 0.4945 0.0036 0.5220; 0.5092 0.2510 0.2791; 0.4980 0.2605 0.7542; 0.5133 0.5178 0.0033; 0.5112 0.7435 0.2682; 0.7596 0.0066 0.2718; 0.7575 0.0129 0.7682; 0.7302 0.2577 0.0154; 0.7426 0.2542 0.5197; 0.7567 0.5109 0.2669; 0.7656 0.5209 0.7701; 0.7375 0.7719 0.0055; 0.7499 0.7554 0.5166", "O": "0.1446 0.1055 0.1436; 0.1010 0.1242 0.3919; 0.1433 0.1240 0.6388; 0.0954 0.1126 0.8931; 0.1001 0.3498 0.1183; 0.1536 0.3755 0.3811; 0.0821 0.3643 0.6249; 0.1656 0.3494 0.8669; 0.1494 0.6110 0.1562; 0.1069 0.6282 0.4092; 0.1523 0.6235 0.6602; 0.1097 0.6107 0.9061; 0.0904 0.8528 0.1301; 0.1694 0.8715 0.3892; 0.0908 0.8744 0.6406; 0.1727 0.8500 0.8769; 0.3910 0.1598 0.1372; 0.3509 0.1358 0.3945; 0.3947 0.1226 0.6510; 0.3432 0.0784 0.9018; 0.4021 0.3921 0.3633; 0.3381 0.3711 0.6412; 0.4035 0.3817 0.8987; 0.4004 0.6134 0.1430; 0.3581 0.6526 0.3931; 0.3961 0.6156 0.6394; 0.3633 0.6428 0.8912; 0.3419 0.8926 0.1082; 0.4222 0.9009 0.3622; 0.3489 0.8740 0.6424; 0.6417 0.1204 0.1452; 0.6040 0.1176 0.3983; 0.6456 0.1263 0.6495; 0.5847 0.1506 0.9017; 0.5727 0.3689 0.1225; 0.6648 0.3575 0.3636; 0.5836 0.3610 0.6112; 0.6580 0.3891 0.8756; 0.6561 0.6268 0.1318; 0.6065 0.6134 0.3826; 0.6541 0.6237 0.6364; 0.6145 0.6391 0.8829; 0.5850 0.8667 0.1227; 0.6688 0.8566 0.3657; 0.5932 0.8646 0.6150; 0.6357 0.8979 0.8817; 0.8939 0.1299 0.1490; 0.8522 0.1285 0.3997; 0.8975 0.1374 0.6449; 0.8401 0.1471 0.8907; 0.8359 0.3870 0.1217; 0.9082 0.3845 0.3730; 0.8334 0.3958 0.6234; 0.9158 0.3994 0.8722; 0.9063 0.6230 0.1510; 0.8551 0.6298 0.3937; 0.9068 0.6389 0.6433; 0.8601 0.6432 0.8964; 0.8378 0.8846 0.1310; 0.9158 0.8853 0.3799; 0.8373 0.8978 0.6237; 0.9006 0.8887 0.8788"}}, "notes_on_the_results": {"doubts": ["The cell that is listed as the polar phase is strongly distorted, and lies 25% of the way to the tetragonal phase. The other energies count from it.", "The free path reaches the same state as the route by the tetragonal structure over a lower top whose rows are also in step, so that band's barrier may be only an upper bound. The rest of the free path needn't be uniform, though.", "In r²SCAN the band by the tetragonal structure settled on another way than in r²SCAN+rVV10, so its top (18.1 meV per formula unit) isn't counted as this route's barrier.", "In PBEsol the band by the tetragonal structure settled on another way than in r²SCAN+rVV10, so its top (19.7 meV per formula unit) isn't counted as this route's barrier.", "In LDA, the reversed state of the route with the layers changing roles relaxed to a structure nearer to the tetragonal phase. It ended 0.25 Å rms from the pure tetragonal phase, with 0 atoms over 0.7 Å from its sites, and 11% of the way to the monoclinic phase.", "In PBEsol the band with the layers changing roles settled on another way than in r²SCAN+rVV10, so its top (22.7 meV per formula unit) isn't counted as this route's barrier.", "In r²SCAN no saddle was found near the free path's top, so it has no value there."]}, "run_times": ["tighter r²SCAN+rVV10 relaxations of the phases in our DFT code, 6 runs (94 atoms): 44 to 320 s each on 8 vCPUs (AMD EPYC 9755, Intel Xeon).", "one route's r²SCAN+rVV10 relaxations and elastic bands in our DFT code, with starts and steps from PET-MAD, 4 runs (94 atoms): 655 to 1,110 s each on 8 vCPUs (AMD EPYC 9755).", "a search for paths with PET-MAD, and its r²SCAN+rVV10 saddles in our DFT code, 2 runs (94 atoms): 762 to 1,083 s each on 16 vCPUs (Intel Xeon 6975P-C).", "r²SCAN+rVV10 single points in our DFT code, with a search for lower electronic states and Bader charges (94 atoms): 1,472 s on 8 vCPUs (AMD EPYC 9755).", "the phases, bands and saddle relaxed again in r²SCAN, in our DFT code, with steps from PET-MAD (94 atoms): 2,994 s on 8 vCPUs (AMD EPYC 9755).", "tighter r²SCAN relaxations of the phases in our DFT code (94 atoms): 226 s on 8 vCPUs (AMD EPYC 9755).", "r²SCAN single points in our DFT code, with a search for lower electronic states (94 atoms): 575 s on 8 vCPUs (AMD EPYC 9755).", "the phases, bands and saddle relaxed again in PBEsol, in our DFT code, with steps from PET-MAD (94 atoms): 2,195 s on 8 vCPUs (AMD EPYC 9755).", "tighter PBEsol relaxations of the phases in our DFT code (94 atoms): 147 s on 8 vCPUs (AMD EPYC 9755).", "PBEsol single points in our DFT code, with a search for lower electronic states (94 atoms): 180 s on 8 vCPUs (AMD EPYC 9755).", "the phases, bands and saddle relaxed again in LDA, in our DFT code, with steps from PET-MAD (94 atoms): 1,154 s on 8 vCPUs (AMD EPYC 9755).", "tighter LDA relaxations of the phases in our DFT code (94 atoms): 201 s on 8 vCPUs (AMD EPYC 9755).", "LDA single points in our DFT code, with a search for lower electronic states (94 atoms): 183 s on 8 vCPUs (AMD EPYC 9755).", "HSE06 single points in our DFT code, with a search for lower electronic states (94 atoms): 59 s on one H100.", "r²SCAN+rVV10 single points in our DFT code, with a search for lower electronic states and Berry phases (94 atoms): 2,216 s on 8 vCPUs (AMD EPYC 9755).", "r²SCAN single points in our DFT code, with a search for lower electronic states and Berry phases (94 atoms): 1,568 s on 8 vCPUs (AMD EPYC 9755).", "PBEsol single points in our DFT code, with a search for lower electronic states and Berry phases (94 atoms): 437 s on 8 vCPUs (AMD EPYC 9755).", "LDA single points in our DFT code, with a search for lower electronic states and Berry phases (94 atoms): 250 s on 8 vCPUs (AMD EPYC 9755)."]}